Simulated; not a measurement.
{"formula": "Ba3SnP3", "space_group": "P2_1/c", "property": "vacancy", "of": {"defect": "Ba vacancy", "site": ["Ba", "4e", 0.2321, 0.5696, 0.2016], "charge": 0}, "method": {"name": "r²SCAN+rVV10 supercell, relaxed in a fixed cell", "program": "dft", "known_error": "In 25 pure metals the vacancy's energy was 0.3 eV from the measured one on average and up to 1.1 eV off, and five vacancies other than O's in compounds with a gap were 0.2 to 1.1 eV too low; no alloy or metallic compound was checked, and of magnetic compounds only two oxides, whose O vacancies were 0.3 and 0.9 eV too high."}, "notes": ["It is in a supercell of 84 atoms that repeats every 12.7 Å.", "In the compound the chemical potential of Ba is at most its element's, and wherever it is lower, the vacancy costs less by as much.", "This functional tends to spread holes that may really be localised, with a distortion and a deep level, and no starting structure was made to localise a single one.", "Only the neutral defect was calculated, though in a crystal with a gap a charged one may cost less.", "An element's sites are numbered in the order in which the structure lists them.", "The values leave out spin–orbit coupling."], "caution": "Some of these results are doubtful; see the notes after them.", "structure": {"cell": {"a": 8.819, "b": 12.697, "c": 8.625, "beta": 114.23}, "sites": [["Ba", "4e", 0.0001, 0.1648, 0.0088], ["Ba", "4e", 0.2321, 0.5696, 0.2016], ["Ba", "4e", 0.4396, 0.2053, 0.821], ["Sn", "4e", 0.3354, 0.5062, 0.8616], ["P", "4e", 0.1664, 0.1322, 0.433], ["P", "4e", 0.2574, 0.6972, 0.8749], ["P", "4e", 0.3407, 0.0314, 0.0806]], "relaxed_in": "r²SCAN+rVV10", "starting_structure": "a calculated one from the Materials Project"}, "values": {"formation_energy_with_its_atom_put_in_its_element_eV": 3.57, "the_same_with_no_atom_moved_eV": 4.54, "element_as": "bcc Ba (space group Im-3m)", "change_of_net_moment_muB": 0.0}, "ground_state": {"method": "r²SCAN+rVV10", "program": "dft", "energy_above_hull_meV_per_atom": 0, "magnetic_order": "none"}, "notes_on_the_results": {"notes": ["Of the sites that DFT relaxed, the cheapest is Ba2.", "Relaxing moves the nearest atoms: 6 P by 0.12 to 0.31 Å outwards; 1 Sn by 0.15 Å inwards; 1 Ba by 0.49 Å inwards.", "The crystal's gap in r²SCAN+rVV10 is 1.03 eV, and the vacancy leaves 2.0 holes in the valence band or near it. Electrons or holes crowd the band of so small a cell, and an estimate of that, 0.17 eV, has been taken off the energy. Even so, the vacancy's energy can lie 0.5 eV from a lone one's.", "A learned potential (PET-OMat) gave DFT its first guesses, and found no other low minimum by pushing the atoms around this vacancy. From the undistorted crystal, DFT reached the same energy. 12 further starting structures for DFT had a new bond between two of the vacancy's anions. Those gave no clearly lower form. Also relaxed: Ba3 from its first guess, 0.34 eV higher (its largest move is Ba's 0.41 Å); Ba1 from its first guess, 0.50 eV higher (its largest move is Ba's 0.43 Å); Ba2 from a starting structure with bonded anions, 1.04 eV higher (its largest move is P's 2.05 Å and its shortest new contact is P–P at 2.30 Å); Ba1 from a starting structure with bonded anions, 1.14 eV higher; Ba1 from a starting structure with bonded anions, 1.17 eV higher; Ba2 from a starting structure with bonded anions, 1.24 eV higher; Ba1 from a starting structure with bonded anions, 1.39 eV higher; Ba3 from a starting structure with bonded anions, 1.49 eV higher; Ba3 from a starting structure with bonded anions, 1.69 eV higher; Ba3 from a starting structure with bonded anions, 1.82 eV higher.", "The remaining notes are on the crystal's structure and ground state.", "At its size, the gap in r²SCAN+rVV10 is typically 20 to 40% too narrow, by our tests, and can be under half the real one."]}, "run_times": {"this_property": ["The learned potential PET-OMat, relaxations of a supercell with a vacancy (83 atoms, 3 defect positions): 57 s on 16 vCPUs (AMD EPYC).", "r²SCAN+rVV10 relaxation in a fixed cell, 19 runs (4 k-points): from 47 s (83 atoms, 5 steps) to 2.3 min (83 atoms, 9 steps) on 16 vCPUs, summing to 24 min.", "r²SCAN+rVV10 single point, 41 runs: from 13 s (28 atoms, 24 k-points) to 2.0 min (83 atoms, 4 k-points, spin-polarised) on 16 vCPUs (AMD EPYC), summing to 47 min.", "r²SCAN+rVV10 single point (28 atoms, 12 k-points): 21 s on 4 vCPUs (AMD EPYC).", "Together these used 19 vCPU-hours.", "Its runs, timed or not, include those on the perfect crystal, but not any shared ones behind its element's energy."]}}